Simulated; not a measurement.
{"formula": "BaCa2CdBr8", "space_group": "P2/m", "property": "relaxed structure and formation energy", "method": {"name": "r²SCAN+rVV10", "program": "dft"}, "notes": ["A learned potential took the relaxation's first steps, and DFT finished it. No distortion of lower symmetry was looked for, except any that an order of spins or orbitals brings, so the crystal may be unstable against one.", "The hull is built from a list of measured and predicted phases of these elements, in the same method. Most of those were relaxed by a learned potential and then loosely by DFT, which in a few left the potential's cell as it was.", "A label such as Br1 counts that element's sites, in the structure's order.", "The formation energy is relative to bcc Ba, fcc Ca, hcp Cd and solid Br₂.", "Our list of phases has no other structure of this formula, so none was compared.", "The gap of a halide in r²SCAN+rVV10 is typically 25 to 35% too narrow, by our tests."], "values": {"formation_energy_eV_per_atom": -1.982, "energy_above_hull_meV_per_atom": 69, "cohesive_energy_eV_per_atom": 3.63, "band_gap_eV": 3.68, "gap_is_direct": true, "least_direct_gap_eV": 3.68, "density_g_per_cm3": 3.99, "volume_Å3_per_atom": 33.59, "magnetic_order": "none", "dimensions_of_bonding": 3, "is_polar": false, "nearest_neighbours_Å": {"Cd–Br": 2.76, "Ca–Br": 2.89, "Ba–Br": 3.16}, "neighbours": {"Ba": "6 Br (2 at 3.16 and 4 at 3.17 Å) [BaBr₆ octahedron, angles 77 to 103°]", "Ca": "6 Br (2 at 2.89, 2 at 2.91 and 2 at 2.92 Å) [CaBr₆ octahedron, angles 75 to 99°]", "Cd": "6 Br (4 at 2.76 and 2 at 2.88 Å) [CdBr₆ octahedron]", "Br1": "2 Ca at 2.92 Å and 1 Ba at 3.16 Å", "Br2": "1 Cd at 2.88 Å and 2 Ca at 2.91 Å", "Br3": "1 Cd at 2.76 Å, 1 Ca at 2.89 Å and 1 Ba at 3.17 Å"}, "lowest_mixture_of_other_formulas": [{"formula": "CaBr2", "space_group": "R-3m", "share_of_atoms": 0.5, "formation_energy_eV_per_atom": -2.298, "structure_is_from": "Alexandria"}, {"formula": "BaBr2", "space_group": "Pnma", "share_of_atoms": 0.25, "formation_energy_eV_per_atom": -2.556, "structure_is_from": "the Materials Project"}, {"formula": "CdBr2", "space_group": "P6_3mc", "share_of_atoms": 0.25, "formation_energy_eV_per_atom": -1.048, "structure_is_from": "the Materials Project"}], "energy_above_that_mixture_meV_per_atom": 69}, "structure": {"cell": {"a": 6.621, "b": 8.826, "c": 6.898, "beta": 90.74}, "sites": [["Ba", "1a", 0, 0, 0], ["Ca", "2l", 0.5, 0.2625, 0.5], ["Cd", "1b", 0, 0.5, 0], ["Br", "2m", 0.2663, 0, 0.6235], ["Br", "2n", 0.2476, 0.5, 0.6601], ["Br", "4o", 0.2526, 0.2813, 0.1531]], "relaxed_in": "r²SCAN+rVV10", "before_relaxation": {"source": "a calculated one from the Alexandria database", "space_group": "P2/m", "cell": {"a": 6.791, "b": 8.98, "c": 7.045, "beta": 91.19}, "sites": [["Ba", "1a", 0, 0, 0], ["Ca", "2l", 0.5, 0.2622, 0.5], ["Cd", "1b", 0, 0.5, 0], ["Br", "2m", 0.2803, 0, 0.6369], ["Br", "2n", 0.2597, 0.5, 0.6635], ["Br", "4o", 0.2426, 0.2812, 0.1602]]}}, "notes_on_the_results": {"notes": ["Through its 6 Br, Ba shares edges with 2 Cd, and corners with 8 Ca. Through its 6 Br, Ca shares edges with 2 Ca, and corners with 4 Ba and 4 Cd. Through its 6 Br, Cd shares edges with 2 Ba, and corners with 8 Ca.", "The CaBr₂ in the mixture lies 7 meV per atom below a measured form, which is in space group Pnnm (COD 4031227).", "No moments survive from a start with parallel spins.", "The band gap is direct, at Γ."], "on_the_method": {"known_error": "On compounds with a large volume per atom in our tests, it missed measured formation enthalpies by 0.06 eV per atom and volumes by 1.7% on average. Its competing phases and elements may have used any of our builds. Put on one zero, their energies agreed within 0.13 meV per atom in nine of ten, but about one magnetic run in fifty ended in another state."}}, "run_times": {"relaxation_and_ground_state": ["The learned potential PET-MAD, first guess at the structure, which DFT may not use (12 atoms): 16 s on 4 vCPUs (Intel Xeon).", "r²SCAN+rVV10 single point (12 atoms, 24 k-points, spin-polarised): 32 s on 4 vCPUs (Intel Xeon).", "r²SCAN+rVV10 single point (12 atoms, 96 k-points): 12 s on 16 vCPUs (Intel Xeon).", "r²SCAN+rVV10 relaxation (12 atoms, 24 k-points, 5 steps): 5 s on 16 vCPUs (AMD EPYC).", "r²SCAN+rVV10 single point with band energies, 2 runs (12 atoms, 24 k-points): 4 s (bands at 27 k-points) and 6 s (bands at 68 k-points) on 16 vCPUs (AMD EPYC).", "Together these used 10 vCPU-minutes."]}}